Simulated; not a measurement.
{"formula": "Ag2GeSbTe4", "space_group": "P2/m", "property": "Bader charges", "method": {"name": "r²SCAN+rVV10, with Bader's analysis of the density", "program": "our DFT code", "known_error": "In our tests on over 100 crystals, our DFT code's and VASP's mean charges of an element differed by 0.01 e in the median, and by about 0.3 e at most, in perchlorates, where our DFT code's match a calculation with all the electrons."}, "notes": ["A Bader charge is not an oxidation state: in a salt it's usually smaller, and in an alloy it also counts how the atoms share the space.", "Our own script averages the atoms' charges, and gives any maximum of the density on a bond between two like atoms of a non-metal or metalloid to those atoms.", "Electrons between the atoms, as in an electride, count as an atom's unless the density has a maximum there.", "The values leave out spin–orbit coupling."], "structure": {"cell": {"a": 7.293, "b": 4.213, "c": 7.269, "beta": 109.53}, "sites": [["Ag", "1a", 0, 0, 0], ["Ag", "1e", 0.5, 0.5, 0], ["Ge", "1f", 0, 0.5, 0.5], ["Sb", "1g", 0.5, 0, 0.5], ["Te", "2m", 0.2444, 0, 0.7535], ["Te", "2n", 0.24, 0.5, 0.2422]], "relaxed_in": "r²SCAN+rVV10", "starting_structure": "a calculated one from the Alexandria database"}, "values": {"mean_charges_e": {"Ag": 0.19, "Ge": 0.43, "Sb": 0.58, "Te": -0.35}, "mean_basin_volumes_Å3": {"Ag": 20.2, "Ge": 19.9, "Sb": 24.5, "Te": 31.4}}, "ground_state": {"method": "r²SCAN+rVV10", "program": "our DFT code", "energy_above_hull_meV_per_atom": 18, "magnetic_order": "none"}, "run_times": {"this_property": ["Our DFT code, r²SCAN+rVV10 single point with Bader charges (8 atoms, 420 k-points): 19 s on 16 vCPUs (AMD EPYC)."]}}